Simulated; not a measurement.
{"material": "amorphous Ge₁₆Se₈₄", "nominal_atomic_percent": {"Ge": 16.0, "Se": 84.0}, "how_its_cells_were_made": "A learned potential (a NEP) cooled 6 melts of about 100 atoms (starting temperature 1200 K) at 0.7 K/ps, under 0.3 GPa, and another, PET-MAD, annealed them. VASP, in r²SCAN+rVV10 without spin, then relaxed each glass's atoms and volume at 0 K. The melts were cooled under a load, which was chosen to bring six trial glasses near their measured densities. So fast a quench leaves more disorder than a real glass has, and the composition may really crystallise or unmix.", "cell": "Number 5 of 6. One cell's values scatter about the glass's.", "atoms_in_the_cell": {"Ge": 16, "Se": 84}, "structure": {"method": "A learned potential's quench, last relaxed in r²SCAN+rVV10 by our DFT code.", "cubic_cell_side_angstrom": 14.59, "positions_angstrom": {"Ge": [[13.9, 12.99, 12.99], [10.29, 9.34, 7.43], [3.9, 9.44, 1.6], [1.08, 8.02, 3.46], [0.97, 4.91, 1.29], [12.34, 1.87, 6.46], [8.88, 8.29, 11.21], [11.02, 5.16, 12.33], [3.96, 4.2, 14.11], [1.58, 7.41, 9.18], [9.05, 1.34, 6.62], [5.47, 1.77, 12.0], [13.22, 8.52, 5.13], [3.94, 9.87, 9.38], [13.55, 5.6, 10.52], [2.05, 12.6, 0.87]], "Se": [[1.85, 10.25, 0.7], [0.96, 4.28, 10.31], [4.31, 13.73, 6.99], [7.8, 1.58, 12.45], [10.24, 14.07, 7.5], [9.34, 14.45, 1.15], [8.69, 11.81, 5.11], [13.41, 0.11, 5.2], [14.23, 1.96, 12.87], [10.46, 2.61, 5.21], [10.27, 7.49, 1.03], [13.79, 7.57, 9.23], [7.66, 4.5, 7.06], [3.41, 8.14, 3.56], [4.3, 4.65, 5.46], [2.68, 4.05, 2.69], [4.21, 1.84, 14.02], [13.72, 13.05, 6.85], [2.4, 9.1, 7.74], [5.83, 10.64, 2.31], [10.09, 7.07, 8.06], [2.34, 12.34, 4.14], [5.93, 10.84, 8.54], [0.91, 10.21, 11.38], [4.72, 7.86, 10.41], [1.58, 13.68, 13.4], [4.66, 8.23, 14.3], [10.58, 9.45, 14.38], [0.93, 2.2, 7.23], [4.08, 2.3, 5.26], [11.55, 4.35, 10.16], [6.93, 7.82, 0.44], [2.98, 11.3, 11.03], [1.82, 1.74, 5.1], [0.11, 7.09, 1.51], [13.79, 11.8, 10.95], [13.8, 3.71, 6.71], [7.08, 9.79, 11.82], [0.83, 13.47, 2.72], [2.62, 7.46, 11.36], [7.84, 4.22, 1.33], [0.45, 7.01, 5.53], [5.2, 11.61, 6.45], [9.47, 12.84, 12.1], [8.39, 2.76, 8.45], [7.12, 0.59, 5.52], [8.53, 9.61, 5.83], [14.27, 9.96, 3.57], [6.76, 8.5, 2.69], [10.61, 13.96, 3.08], [11.67, 6.88, 4.45], [12.48, 9.98, 6.84], [4.21, 13.66, 3.64], [4.5, 5.1, 1.64], [13.21, 11.79, 0.36], [10.88, 9.53, 10.93], [1.04, 14.42, 9.95], [12.92, 9.64, 14.06], [9.94, 10.86, 9.24], [5.58, 5.14, 12.66], [10.73, 3.23, 13.72], [7.96, 11.45, 13.24], [7.18, 0.51, 1.8], [13.07, 6.3, 12.77], [1.17, 13.12, 7.93], [7.4, 2.56, 2.93], [4.74, 0.01, 10.56], [10.47, 11.68, 3.46], [1.7, 4.78, 13.62], [1.95, 5.2, 8.38], [5.36, 4.8, 7.54], [8.38, 14.51, 10.88], [6.13, 0.39, 7.72], [5.09, 3.8, 10.8], [10.2, 4.14, 1.21], [4.35, 13.16, 1.28], [9.95, 8.02, 3.33], [11.71, 0.99, 8.58], [0.27, 1.64, 0.53], [12.53, 0.35, 12.7], [13.79, 3.38, 1.68], [9.0, 6.37, 12.65], [8.04, 7.45, 9.12], [2.85, 1.27, 9.76]]}}, "density": {"method": "The volume that VASP's r²SCAN+rVV10 gave after the learned potential's quench.", "known_error": "It was about 4% under the measured density in 32 chalcogenide glasses and films.", "g_per_cm3": 4.17}, "thermal_conductivity": {"method": "Calculated by the harmonic theory of Allen and Feldman, in r²SCAN+rVV10 without spin, by our plane-wave PAW DFT code. That relaxed the cell's atoms again at its volume, to 0.003 eV/Å, and found its force constants by perturbation theory, at 300 eV and Γ. They were interpolated to 4×4×4 wavevectors, with the long-ranged forces of the Born charges. A mode's diffusivity sums its couplings to the others by the heat flux, and we gave that sum's delta function a Gaussian's standard deviation of 0.37 meV, which is four spacings of the lower half of the modes. The modes have Bose–Einstein statistics, and the structure is frozen at every temperature. Anharmonicity, the long free paths of sound waves, any electrons' heat and a film's interfaces are left out.", "known_error": "It usually reads low, and it failed its check on changes. For about 35 chalcogenide glasses and films at room temperature, it gave a median of about 0.75 of the measured value, and 0.6 to 1.15 for eight in ten. Most bulk selenides read about 0.7, as did Ge₂Sb₂Te₅, the best-measured film, while one laboratory's films and two Te-rich glasses mostly read high. It followed the changes among bulk Ge–Ga–Se glasses, but among like tellurides it did worse than assuming none. Other temperatures are unchecked, and many such glasses soften or crystallise below 600 K.", "at_300_k_w_per_m_k": 0.129, "along_x_y_and_z_at_300_k_w_per_m_k": [0.144, 0.13, 0.113], "by_temperature_w_per_m_k": {"100 K": 0.118, "150 K": 0.124, "200 K": 0.127, "250 K": 0.128, "300 K": 0.129, "400 K": 0.13, "500 K": 0.13, "600 K": 0.13}}, "dielectric_response": {"method": "Perturbation theory in r²SCAN+rVV10 by our DFT code, on one shifted k-point, with the ions' part from the harmonic modes at Γ. One soft mode can dominate that part in a cell.", "known_error": "These weren't checked against measurements, and defect levels in a quenched cell's gap can inflate them. In 99 chalcogenide cells the electronic constant was a median 6% above that of a method in VASP, and the static one 9%.", "electronic_dielectric_constant": 6.34, "static_dielectric_constant": 7.82, "mean_born_charges_e": {"Ge": 2.36, "Se": -0.45}}, "run_times": ["r²SCAN+rVV10 relaxation, perturbation theory with a field and Allen–Feldman sums in our DFT code (100 atoms): 986 s on 16 vCPUs (AMD EPYC)."]}